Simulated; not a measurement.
{"formula": "Ba8Bi4OF2", "space_group": "I4/mmm", "property": "orbital make-up of the electronic states", "method": {"name": "r²SCAN+rVV10, with Löwdin's projections of the states", "program": "our DFT code", "known_error": "In our tests on 61 crystals, our DFT code and VASP agreed within 0.05 eV on a centre and 1 point on a share nine times in ten, but another choice of orbitals often changes a share by 10 to 60% of itself, and typically moves a centre by 0.1 eV, or by 0.3 for an early metal's d and 0.7 for a metal's p."}, "notes": ["Our DFT code projects the states on free atoms' orbitals, made orthogonal by Löwdin's method, and our own script averages over energy, so counts and shares are approximate.", "A shell's centre is the mean energy of the middle 80% of its filled states, over all its element's atoms, and its marks are the means around their 10% and 90% points. Its count includes its share of the bonds, so a formally empty shell has one too.", "What a shell has below the lowest energy that is counted, as in the 2s bands of N, O and F, is left out, so its count can be short.", "Energies are from the valence-band top, and states are counted down to −12 eV, or −17 for Ba 5p and Bi 6s. A shell may have gaps between its marks, so its centre is a mean and needn't be a level. Weight in a distant band can pull a mark far out, and the centre too.", "The shares of the highest filled and the lowest empty state are means over any states that are degenerate with them. Those within 0.3 eV can differ, since a flatter band nearby can outweigh that state.", "The rest of the states lies in shells that aren't named, such as most elements' outer s, or in no orbital, as between the atoms. Most metals' empty p shells aren't projected on, so their neighbours' counts and shares take in part of that weight.", "The empty d shell of Ba is projected on for the shares, and not for the counts.", "The d shell of Ba is wide enough to take in part of the neighbours' states, so its weight in the filled states can be too high.", "These states are calculated without spin–orbit coupling, which would split Ba 5p and Bi 6p, and could mix or swap the make-up of the band edges.", "The remaining notes are on the crystal's structure and ground state.", "Without spin–orbit coupling, the gap in r²SCAN+rVV10 of a compound of Pb, Bi or Po can be far wider than the real one, as it is in PbTe and Bi₂Te₃.", "With spin–orbit coupling a gap in r²SCAN+rVV10 is usually too narrow, so it needn't be nearer the real one than the gap without."], "structure": {"cell": {"a": 5.23, "c": 38.302}, "sites": [["Ba", "4c", 0, 0.5, 0], ["Ba", "4d", 0, 0.5, 0.25], ["Ba", "4e", 0, 0, 0.0836], ["Ba", "4e", 0, 0, 0.3404], ["Bi", "4e", 0, 0, 0.1787], ["Bi", "4e", 0, 0, 0.4329], ["O", "2a", 0, 0, 0], ["F", "4e", 0, 0, 0.2714]], "relaxed_in": "r²SCAN+rVV10", "starting_structure": "a calculated one, made by putting other elements into a structure from the Materials Project or the Crystallography Open Database and relaxing it with the learned potential PET-OMat"}, "values": {"filled_shells": {"Ba 5p": {"electrons_per_atom": 5.9, "centre_eV": -13.72, "lower_mark_eV": -14.3, "upper_mark_eV": -12.9}, "Bi 6s": {"electrons_per_atom": 1.8, "centre_eV": -9.52, "lower_mark_eV": -9.8, "upper_mark_eV": -9.4}, "Bi 6p": {"electrons_per_atom": 4.9, "centre_eV": -1.01, "lower_mark_eV": -1.7, "upper_mark_eV": -0.6}, "O 2p": {"electrons_per_atom": 5.3, "centre_eV": -2.84, "lower_mark_eV": -3.4, "upper_mark_eV": -1.9}, "F 2p": {"electrons_per_atom": 5.7, "centre_eV": -6.73, "lower_mark_eV": -7.0, "upper_mark_eV": -6.4}}, "shares_within_0.3_eV_of_the_valence_band_top_percent": {"Bi 6p": 82, "Ba 5d": 13, "the rest": 4}, "shares_within_0.3_eV_of_the_conduction_band_bottom_percent": {"Ba 5d": 97, "Bi 6p": 1, "the rest": 1}, "shares_of_the_highest_filled_state_percent": {"Bi 6p": 94, "Ba 5d": 2, "the rest": 4}, "shares_of_the_lowest_empty_state_percent": {"Ba 5d": 100}}, "ground_state": {"method": "r²SCAN+rVV10", "program": "our DFT code", "energy_above_hull_meV_per_atom": 7, "magnetic_order": "none"}, "notes_on_the_results": {"notes": ["The highest energy at which Ba 5p holds most of the states is −12.47 eV, and the next band begins 2.60 eV above that."]}, "run_times": {"this_property": ["Our DFT code, r²SCAN+rVV10 single point with density of states, 2 runs (15 atoms, 6×6×6 k-mesh, 11×11×11 k-mesh for the density of states): 65 to 85 s each on 16 vCPUs (AMD EPYC).", "Of these, the runs added for the analysis of the shells (methods run: r²SCAN+rVV10) used 17 vCPU-minutes.", "Of these, the runs added for the analysis of the band edges (methods run: r²SCAN+rVV10) used 23 vCPU-minutes.", "A calculation may also rest on runs that weren't added for it."]}}